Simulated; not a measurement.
{"fragment": "CHC(O)CHCC", "formula": "C5H2O", "face": "Rh(100)", "about": "Part of a network of reactions for the thermal atomic layer deposition of Rh on itself. The slab was cut from the crystal at rev-vdW-DF2's lattice (a = 3.811 Å), and is 7.6 Å thick, with its lowest 60% of atoms held. In rev-vdW-DF2 its surface energy is 14% above that of the lowest face that was tried, (111). In rev-vdW-DF2's tests of this slab with Cl, CO and an adatom, a finer k-mesh than the energies' moved an energy of adsorption by up to 0.01 eV (0.6%), a wider cell (where the site was the same) by 0.007 eV (0.4%), and more held layers by 0.02 eV (1.1%), where the percentages are of those energies' mean size.", "method": "Plane-wave PAW DFT. rev-vdW-DF2 made the structures and vibrations, from starts that learned potentials proposed, and r²SCAN+rVV10, optB88-vdW and RPBE are single points on those structures. optB88-vdW is close kin to rev-vdW-DF2, so their agreement shows little, and RPBE has no dispersion, so it binds large fragments too weakly. A star marks what is adsorbed. Each fragment is alone in its cell on a clean face, where a film that grows is crowded and rough. Energies are electronic, with no zero-point energy unless they say so. The slab is Rh80, with its lowest 48 atoms held, in a cell of 1.16 nm² by 25 Å, with a dipole correction. Its k-mesh is 2×2 shifted for structures and 3×3 for energies, which are extrapolated from a Gaussian smearing of 0.2 eV. Each energy had a search for lower electronic states. rev-vdW-DF2's also tested for a magnet, and the other methods have spin only where it found one. Free molecules and solids were relaxed in rev-vdW-DF2 too, in cells and meshes of their own, and each method has one cutoff for them and the slab. Atoms count as bonded within 1.22 times the sum of their covalent radii plus 0.1 Å, and hollows of different stacking aren't told apart. Wavenumbers are with the slab held still, so by the reduced mass the stretch of a bond to one of its atoms is too low, by up to about half where that atom is much the lighter.", "search": "The learned potential PET-MAD relaxed 112 starts, which were made by docking it at random sites. It then tried 96 changes to the lowest. Another learned potential relaxed 144 more starts. DFT relaxed 5 of the proposed structures.", "known_errors": ["Against 9 binding energies of H, O and small molecules on Ru, Rh and Ir, derived from measurements, the mean absolute error was 0.33 eV (29% of the mean size) in rev-vdW-DF2, 0.49 (43%) in r²SCAN+rVV10, 0.33 (29%) in optB88-vdW and 0.29 (25%) in RPBE. In rev-vdW-DF2, all of them were too strong. RPBE's error is mostly that of NH₃ and two alkanes, which it binds too weakly or not at all. In rev-vdW-DF2, 7 differences between them of over 0.2 eV (0.61 on average) were 25% off, and 100% had the right sign. So rev-vdW-DF2 missed our pass mark (0.2 eV and 25%, with differences under 50% off and 85% right in sign). Trends between faces are barely tested. No measured case had a halogen, a precursor or a large ligand, or was on Mo or a compound.", "A random 75 early fragments were searched again, about three times as hard and from another seed. In rev-vdW-DF2 that found a state over 0.1 eV lower (3% of a mean formation energy) in 6 of them, by at most 0.8 eV. The larger ones among them had had about 50 to 65 starts on PET-MAD, where later ones have 112."], "first_starts_that_became_something_else_on_PET-MAD": {"CCCHCHCO*": 2, "CCCHC(C)O* + H*": 2, "cyclo[C(C)CHC(O)CH]*": 2, "cyclo[C(O)CHCCCH]*": 1, "others": 3}, "formation_energy_eV": {"reaction": "5 CH4(g) + H2O(g) → CHC(O)CHCC* + 10 H2(g)", "rev-vdW-DF2": 5.76, "r²SCAN+rVV10": 6.23, "optB88-vdW": 5.83, "RPBE": 7.81, "range": "2.05 eV, 32% of their mean size (0.47 eV without RPBE)", "signs": "agree"}, "in_rev-vdW-DF2": {"bonded": "C to 2 Rh (×3); C to 1 Rh (×2); O to 1 Rh", "bonds_to_the_slab_Å": {"C1–Rh(s)": [1.93, 1.94], "C2–Rh(s)": [2.05, 2.13], "C3–Rh(s)": [2.16], "C5–Rh(s)": [2.38], "C6–Rh(s)": [1.97, 2.07], "O8–Rh(s)": [2.13]}, "own_bonds_Å": {"C1–C2": 1.38, "C2–C3": 1.43, "C3–H4": 1.09, "C3–C5": 1.46, "C5–C6": 1.5, "C6–H7": 1.1, "C5–O8": 1.29}, "bader_charge_e": -0.86, "bader_charges_e": {"C1": -0.24, "C2": -0.23, "C3": -0.05, "H4": 0.1, "C5": 0.75, "C6": -0.22, "H7": 0.07, "O8": -1.04}, "work_function_eV": {"clean": 5.37, "with_it": 5.16}, "d_band_centre_of_the_bonded_atoms_when_clean_eV": -1.7, "largest_move_of_a_slab_atom_Å": 0.35, "wavenumbers_cm-1": "128 191 273 301 361 388 423 462 483 515 537 604 634 692 789 847 997 1038 1159 1207 1376 1455 2944 3074", "poses_and_their_eV_above_it_on_the_structures_mesh": [["C to 2 Rh (×3); C to 1 Rh (×2); O to 1 Rh", 0.0], ["C to 4 Rh; C to 2 Rh (×2); C to 1 Rh", 0.11], ["C to 3 Rh; C to 2 Rh (×3); C to 1 Rh; O to 1 Rh", 0.13], ["C to 2 Rh (×3); C to 1 Rh", 0.22]], "structure_Å": "C1 0.00 0.00 1.19; C2 -0.05 -1.32 1.59; C3 -0.94 -2.26 2.19; H4 -1.76 -2.01 2.87; C5 -0.43 -3.61 2.02; C6 1.01 -3.63 1.61; H7 1.73 -3.76 2.44; O8 -1.11 -4.68 2.24; Rh(s) -1.38 0.79 0.09; Rh(s) 1.39 0.77 0.10; Rh(s) -1.44 -1.96 0.11; Rh(s) 1.41 -2.04 0.33; Rh(s) -1.38 -4.72 0.13; Rh(s) 1.37 -4.69 -0.01"}, "run_times": ["a search for a fragment's poses with the learned potential PET-MAD (88 atoms): 760 s on 16 vCPUs (AMD EPYC).", "relaxations with a learned potential, and not DFT (88 atoms): 28 s on one shared H100.", "rev-vdW-DF2 relaxation of a slab, 6 runs (80 to 88 atoms): 67 to 397 s each on 16 vCPUs (AMD EPYC, Intel Xeon).", "rev-vdW-DF2 single point on a slab, with a search for lower electronic states, 3 runs (80 to 88 atoms): 36 to 627 s each on 16 vCPUs (AMD EPYC, Intel Xeon).", "r²SCAN+rVV10 single point on a slab, with a search for lower electronic states, 2 runs (80 to 88 atoms): 157 to 224 s each on 16 vCPUs (AMD EPYC).", "optB88-vdW single point on a slab, with a search for lower electronic states, 2 runs (80 to 88 atoms): 102 to 129 s each on 16 vCPUs (AMD EPYC, Intel Xeon).", "RPBE single point on a slab, with a search for lower electronic states, 2 runs (80 to 88 atoms): 89 to 153 s each on 16 vCPUs (Intel Xeon).", "rev-vdW-DF2 force constants of an adsorbate by finite differences in the DFT code, 2 runs (88 atoms): 598 to 909 s each on 16 vCPUs (AMD EPYC, Intel Xeon)."]}